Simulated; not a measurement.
{"formula": "Ba(O2)2", "space_group": "C2/c", "property": "a calculation that gave no result", "of": {"calculation": "a search for hops in a learned potential", "settings": {"ion": "O", "by": "interstitial"}}, "method": {"name": "a search for hops in a learned potential, for the crystal as relaxed in r²SCAN", "program": "UPET 0.3.1, and the DFT code"}, "notes": ["The remaining notes are on the crystal's structure and ground state.", "r²SCAN can give a metal moments that are too large, or that the real one lacks, and can choose the wrong order."], "caution": "The crystal's structure or ground state is in some doubt; see the notes after the results.", "structure": {"cell": {"a": 5.113, "b": 8.391, "c": 6.74, "beta": 91.89}, "sites": [["Ba", "4e", 0, 0.149, 0.25], ["O", "8f", 0.0636, 0.1685, 0.6617], ["O", "8f", 0.0909, 0.4586, 0.0419]], "relaxed_in": "r²SCAN", "starting_structure": "a calculated one from the Alexandria database"}, "ground_state": {"method": "r²SCAN", "program": "dft", "energy_above_hull_meV_per_atom": 58, "magnetic_order": "ferromagnetic", "kind_of_order_is_decided_in_this_method": false}, "notes_on_the_results": {"notes": ["No barrier is given for interstitial O, since the search in the learned potential failed to reach the saddle of a hop that may decide the barrier. So DFT had no sound path to calculate. The search ran in the learned potential PET-OMat, in a supercell of 80 atoms that repeats every 10.8 Å, with the crystal's lattice held. The interstitial's forms were then relaxed again in a cell of 320 atoms (16.8 Å), whose energies are given. The interstitial can rest in several forms. Form A is at (0.45, 0.13, 0.04), with 1 O at 1.38 Å. Form B, which is 0.02 eV lower, is at (0.50, 0.25, 0.25), with 2 O at 1.40 Å. Form C, which is 0.05 eV higher, is a pair of O atoms 2.58 Å apart that share one O1 site. Form D, which is 0.10 eV higher, is spread out, with 3 O atoms off their sites in place of 2, whose sites span 2.88 Å. Halfway along, and roughly relaxed by the potential in the smaller cell, 4 hops whose saddles weren't reached lie at 0.16 eV, 0.20 eV, 0.21 eV and 0.24 eV. The search broke down there, so that is no result. 2 of their bands had their highest images at 4.79 eV and 7.45 eV when given up, which is no result either. Every barrier, place, length and energy here, but the perfect crystal's, comes from structures that the learned potential relaxed and DFT didn't. Fixed settings of the search for hops, unless a run says otherwise: BFGS relaxes the defect's forms to 0.015 eV/Å or for 150 steps, whichever comes first. Each hop is first relaxed halfway along, in up to 5 of the roomiest ways past the atoms in between. Only hops that may bear on a barrier, and a few more, get a band, by one of those ways. Another way gets one only if its middle lies below that band's top, so a lower way can be missed. A band starts with 5 to 9 images between its ends, and has springs of 1 eV/Å² and the improved tangent. FIRE moves it to 0.3 eV/Å or for 25 steps, and then, with its top image climbing and looser limits for the others, to 0.04 eV/Å or for 80 steps. A band that passes a resting place is split there. A top image that hasn't settled is then moved on its own, by BFGS. A hop is given up if its ends relax to other places, if over 0.12 eV/Å is left on its top image, or if an atom jumps over 2.2 Å between images. In a larger cell BFGS relaxes each form and saddle to 0.01 eV/Å or for 110 steps, with a saddle kept from moving along its unstable mode, or along its band if none is found. It counts as lost there if its fastest atom's distance to one of its 4 nearest neighbours changes by over 0.3 Å. Any band still running 120 minutes into the search is stopped, and so is any relaxation at 180 minutes. Fixed settings of the denser bands in PET-OMat: up to 12 hops that still have no saddle, and may decide the easiest path or the barrier that was asked for, get such bands from two starts, and keep the lower. Those have 7 to 35 images between their ends, whatever number the run has set, and springs of 5 eV/Å². FIRE moves them whole for up to 250 steps, and only then do their top images climb, by BFGS. They are given up 220 minutes into the search, and in this potential the search's other two limits on time are 180 minutes longer than usual. Within one search, any second potential only recalculates the energies, with no atom moved, and its figures aren't given here.", "The remaining notes are on the crystal's structure and ground state.", "The magnetic order is undecided, since the lowest states are too close to rank with confidence.", "The crystal's O₂ or O₃ groups have unpaired electrons, which r²SCAN spreads into a band. The superoxides of K, Rb and Cs are really insulators (Kováčik et al., 2012, arXiv:1206.1423), and this crystal may well be one too."]}, "run_times": {"this_calculation": ["The learned potential PET-OMat, relaxations and nudged elastic bands for an interstitial's hops, then single points of the smaller cell in MACE-MPA-0 (81 atoms, minima and saddles relaxed again with 321 atoms): 71 min on 16 vCPUs (AMD EPYC)."]}}